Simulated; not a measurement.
{"step": "H2* + F* → HF* + H*", "covered_by": "F*, 15 in the cell, or 15.4 a nm²", "face": "CsCl-type RuSi(110)", "about": "Part of a network of reactions for the thermal atomic layer deposition of RuSi on itself. The slab was cut from the crystal at rev-vdW-DF2's lattice (a = 2.931 Å), and is 6.3 Å thick, with its lowest 50% of atoms held and Ru and Si outermost. In rev-vdW-DF2 it had the lowest surface energy of 8 endings of 5 low-index faces that aren't polar, each in its smallest cell, at chemical potentials midway between those of the film's equilibria with its two neighbouring solids. In rev-vdW-DF2's tests of this slab with Cl, CO and an adatom, a finer k-mesh than the energies' moved an energy of adsorption by up to 0.03 eV (1.5%), a wider cell (where the site was the same) by 0.02 eV (1.1%), and more held layers by 0.04 eV (2.2%), where the percentages are of those energies' mean size. The film is taken to be this form of the crystal, though it may grow in another, or be amorphous.", "method": "Plane-wave PAW DFT in our DFT code. rev-vdW-DF2 made the structures and vibrations, from starts that learned potentials proposed, and r²SCAN+rVV10, optB88-vdW and RPBE are single points on those structures. optB88-vdW is close kin to rev-vdW-DF2, so their agreement shows little. RPBE has no dispersion, so it binds large fragments too weakly, to the slab and to each other. A star marks what is adsorbed. Energies are electronic, with no zero-point energy unless they say so. PET-MAD ran with D3 dispersion. The slab is Ru32Si32, with its lowest 32 atoms held, in a cell of 0.97 nm² by 22.5 Å, with a dipole correction. Its k-mesh is 2×2 shifted for structures and 3×3 for energies, which are extrapolated from a Gaussian smearing of 0.2 eV. Each energy had a search for lower electronic states. rev-vdW-DF2's also tested for a magnet, and the other methods have spin only where it found one. In a bond or a structure the slab's atoms are marked (s) and the layer's (l), and z is from the slab's highest atom under the layer alone. Atoms count as bonded within 1.22 times the sum of their covalent radii plus 0.1 Å, and hollows of different stacking aren't told apart. Wavenumbers are with the slab held still, so by the reduced mass the stretch of a bond to one of its atoms is too low, by up to about half where that atom is much the lighter. The layer is held still too, so the stretch of a heavy atom's bond to one of its light atoms can be several times too low. The layer's copies are spectators, and whatever the equation names is added to them. Every structure has that same count, which stay whole on the slab but are arranged anew, and its energy is taken against the layer alone, as its own search arranged it, which needn't be the lowest way. What is added can squeeze the spectators into the rest of a small cell, which can cost more than on a wide face at this coverage. Only a metal atom that is added, bare or in a complex, may bond to spectators, and not if one of its ligands is their like. Any other bond to one counts as another species, and so as another step. Whether such a layer would form, or last at a process's temperature, isn't tested here. Each reactant and product is at its lowest found, in a cell of its own with the whole layer. But H2* was sought by landing the free molecule, so a lower form may lie behind a barrier. A path may pass through such a form, and the values still count from the given one.", "the_layer_alone_in_rev-vdW-DF2": {"copies_by_their_bonds": {"F to 1 Si": 9, "F to 1 Ru and 1 Si": 6}, "it_rebuilds_the_face": "It moves atoms of the slab by up to about 1.8 Å."}, "search": "The learned potential PET-MAD began 18 scans and 40 guesses with the bonds half made, tried tops in 112 further arrangements of the spectators, and refined the lowest. DFT tried 2 of its lowest paths, and a lower one may exist. Moves between sites, of the spectators too, are taken to be faster than the step.", "known_errors": ["Against 15 barriers of small molecules on Ru, Rh, Ir and NiAl, derived from measurements (three are those of functionals that match molecular beams, one of them RPBE), the mean absolute error was 0.41 eV (46% of the mean size) in rev-vdW-DF2, 0.50 (55%) in r²SCAN+rVV10, 0.35 (39%) in optB88-vdW and 0.16 (18%) in RPBE. On average rev-vdW-DF2 put the 7 from the gas 0.56 eV (77%) too low, the 5 splittings on the surface 0.29 eV (31%) too low and the 3 recombinations 0.28 eV (22%) too high. In rev-vdW-DF2, 29 differences between them of over 0.2 eV (0.87 on average) were 58% off, and 86% had the right sign. So rev-vdW-DF2 missed our pass mark (0.2 eV and 25%, with differences under 50% off and 85% right in sign). RPBE met it. Trends between faces are barely tested. No measured case had a halogen, a precursor or a large ligand, or was on Mo or a silicide.", "That check is of clean faces. Among spectators only two values were checked, water's binding among O on Ru and CO's barrier to burning among O on Rh (with 0.44 of a layer, against the measured 0.5), and the mean absolute error was 0.18 eV (20% of the mean size) in rev-vdW-DF2, 0.33 (37%) in r²SCAN+rVV10, 0.18 (21%) in optB88-vdW and 0.27 (30%) in RPBE. These are too few for a pass.", "A lower arrangement may exist. A fragment that is no step's reactant has seldom had such a start.", "Of 161 random states and tops on covered faces, a search twice as long from another seed found one lower by over 0.1 eV for 29 (18%), by 1.12 eV at most, and only a higher one for 25. It found one for 1 of the 2 that had none.", "In 14 random cases with no spin in the narrower cells, VASP's r²SCAN+rVV10 gave the saddles' heights over their two ends within 0.008 eV of this program's on average (1.0% of their mean size), and 0.04 eV at worst."], "outcome": "The top is a saddle that was converged on DFT's forces, with a negative curvature along its mode. DFT relaxations from its two sides gave the structures before and after it. Those could stop at 0.05 eV/Å, so either may be a shelf and no true minimum.", "top_above_the_reactants_eV": {"clean": {"rev-vdW-DF2": 0.94, "r²SCAN+rVV10": 0.98, "optB88-vdW": 1.06, "RPBE": 1.04}}, "top_above_the_products_eV": {"clean": {"rev-vdW-DF2": 0.19, "r²SCAN+rVV10": 0.15, "optB88-vdW": 0.19, "RPBE": 0.42}}, "reaction_energy_eV": {"covered": {"rev-vdW-DF2": -0.16, "r²SCAN+rVV10": -0.14, "optB88-vdW": -0.03, "RPBE": -0.4, "range": "0.37 eV, 203% of their mean size (0.13 eV without RPBE)", "signs": "too near zero to tell"}, "clean": {"rev-vdW-DF2": 0.75, "r²SCAN+rVV10": 0.84, "optB88-vdW": 0.87, "RPBE": 0.62}}, "rates": {"about": "By transition-state theory, at kT/h over the highest in free energy of the top and the two sides, with no tunnelling, diffusion or count of equivalent paths. Where two fragments meet, a constant is per site, and is to be multiplied by both coverages. The adsorbate's atoms vibrate harmonically on a rigid slab, with imaginary modes and those under 50 cm⁻¹ raised to that, which understates the entropy of what is loosely bound. They leave out the layer's own vibrations and the entropy of its arrangements.", "°C": [200, 300, 400]}, "in_rev-vdW-DF2": {"apart": {"H2*": "it lies clear of the slab", "F*": "F to 1 Ru and 1 Si", "HF*": "it lies clear of the slab", "H*": "H to 1 Ru and 1 Si"}, "along_the_path": {"before": {"eV_against_the_top_on_the_structures_mesh": -0.1, "parting_H1–H2_Å": 0.84, "forming_H1–F3_Å": 1.93, "bonded": "H to 1 Ru (×2); F to 1 Ru"}, "top": {"eV_against_the_top_on_the_structures_mesh": 0.0, "parting_H1–H2_Å": 0.94, "forming_H1–F3_Å": 1.37, "bonded": "H to 1 Ru; F to 1 Ru"}, "after": {"eV_against_the_top_on_the_structures_mesh": -0.85, "parting_H1–H2_Å": 4.23, "forming_H1–F3_Å": 0.94, "bonded": "H to 1 Ru"}}, "at_the_top": {"bonds_to_the_slab_Å": {"H2–Ru(s)": [1.74], "F3–Ru(s)": [2.06]}, "own_bonds_Å": {"H1–H2": 0.94}, "bader_charge_e": -0.39, "bader_charges_e": {"H1": 0.35, "H2": -0.16, "F3": -0.59}, "work_function_eV": {"the_layer_alone": 6.94, "with_it": 7.1}, "wavenumbers_cm-1": "615i 232 260 462 583 895 921 1542 1946", "to_the_nearest_spectators_Å": ["H2–F(l) 2.40", "F3–F(l) 2.53", "F3–F(l) 2.56"]}}, "notes": ["H2* is bound differently on the clean face (H to 1 Ru (×2)), so the two faces' values are of unlike states."], "doubts": ["Some of these results are doubtful; see the notes after them."], "notes_on_the_results": {"doubts": ["H2*, with the layer, moves an atom of the slab by about 2.1 Å, so it doesn't simply lie on the face as that was cut.", "In rev-vdW-DF2 4 of 7 starts of H2* didn't stay as they were. The lowest of those moved an atom of the surface by 2.5 Å, 0.21 eV below the given state, which may be short-lived.", "F*, with the layer, moves an atom of the slab by about 2.1 Å, so it doesn't simply lie on the face as that was cut.", "In rev-vdW-DF2 1 of 6 starts of F* didn't stay as they were. The lowest of those moved an atom of the surface by 2.6 Å, 0.36 eV below the given state, which may be short-lived.", "HF*, with the layer, moves an atom of the slab by about 2.28 Å, so it doesn't simply lie on the face as that was cut.", "In rev-vdW-DF2 3 of 5 starts of HF* didn't stay as they were. The lowest of those moved an atom of the surface by 2.6 Å, 0.64 eV below the given state, which may be short-lived.", "H*, with the layer, moves an atom of the slab by about 2.21 Å, so it doesn't simply lie on the face as that was cut.", "In rev-vdW-DF2 1 of 5 starts of H* didn't stay as they were. The lowest of those moved an atom of the surface by 3.0 Å, 0.35 eV below the given state, which may be short-lived.", "The top, with the layer, moves an atom of the slab by about 2.13 Å, so it doesn't simply lie on the face as that was cut.", "The layer itself may not last. In rev-vdW-DF2 a structure of it in which one of the slab's atoms left its site lay 0.25 eV lower, and was set aside."]}, "run_times": ["a search for a fragment's layers with the learned potential PET-MAD (84 atoms): 1,757 s on 16 vCPUs (AMD EPYC).", "anneals by molecular dynamics, and relaxations with a learned potential, and not DFT (79 atoms): 119 s on one shared H100.", "relaxations with a learned potential, and not DFT (79 atoms): 3 s on one shared H100.", "rev-vdW-DF2 relaxation of a slab in our DFT code, 4 runs (79 atoms): 81 to 127 s each on 16 vCPUs (AMD EPYC, Intel Xeon).", "rev-vdW-DF2 single point on a slab in our DFT code, with a search for lower electronic states, 5 runs (79 to 82 atoms): 18 to 398 s each on 16 vCPUs (AMD EPYC).", "a search for a fragment's poses with the learned potential PET-MAD (66 atoms): 206 s on 16 vCPUs (AMD EPYC).", "a search for a step's saddles with the learned potential PET-MAD, 2 runs (67 to 82 atoms): 947 to 2,384 s each on 16 vCPUs (AMD EPYC, Intel Xeon).", "a search for a fragment's poses among spectators with the learned potential PET-MAD (81 atoms): 1,011 s on 16 vCPUs (AMD EPYC).", "rev-vdW-DF2 search for a saddle and its ends in our DFT code, with the learned potential PET-MAD choosing the steps (82 atoms): 999 s on 16 vCPUs (Intel Xeon).", "r²SCAN+rVV10 single point on a slab in our DFT code, with a search for lower electronic states, 3 runs (79 to 82 atoms): 127 to 518 s each on 16 vCPUs (AMD EPYC, Intel Xeon).", "optB88-vdW single point on a slab in our DFT code, with a search for lower electronic states, 3 runs (79 to 82 atoms): 34 to 273 s each on 16 vCPUs (AMD EPYC).", "RPBE single point on a slab in our DFT code, with a search for lower electronic states, 3 runs (79 to 82 atoms): 56 to 218 s each on 16 vCPUs (AMD EPYC, Intel Xeon).", "rev-vdW-DF2 force constants of an adsorbate by finite differences in our DFT code (82 atoms): 208 s on 16 vCPUs (AMD EPYC)."]}